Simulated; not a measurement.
{"defect": "interstitial H", "place": "2.3 Å into the 4H-SiC from interface 2, the C face, (000-1), of 4H-SiC under SiO₂", "stack": "SiO₂ on the polar faces of 4H-SiC (model 3)", "series": ["interstitial H in a stack of SiO₂ on the polar faces of 4H-SiC (model 3), by its depth at interface 2, the C face, (000-1), of 4H-SiC under SiO₂"], "model": "The clean cell has 280 atoms and is 11.1 × 11.1 Å in the plane. It repeats 15 Å of 4H-SiC and 12 Å of amorphous SiO₂, with no vacuum. In the plane the 4H-SiC has r²SCAN's lattice constant (a = 3.078 Å). The film is one small, fully bonded network of about 2.2 g/cm³, which stands in for the glass. Interface 1 has 11 Si–O bonds to the film, with one C adatom on a hollow between three Si (the H3 site). Interface 2 has six C–Si and three C–O bonds to the film. The cell is one of 48 networks that were annealed by switching bonds under a model of springs, with eight H atoms on chosen sorts of site. The learned potential PET-MAD relaxed the lowest, and r²SCAN chose among eight for a low energy, a clean gap, a small field in the channel and a usual density. The cell was aged until 47 anneals and pushes with PET-MAD proposed nothing that r²SCAN put 0.01 eV lower. r²SCAN then relaxed its atoms and its period. A real interface has many local structures, and this is only one.", "method": "Plane-wave PAW DFT in our DFT code, with waves that fade out about a cutoff of 510 eV and end at 561, the one k-point (¼, ¼, ¼) and 0.01 eV of Gaussian smearing. The meta-GGA r²SCAN and the screened hybrid HSE06 each relaxed all the atoms, at a fixed lattice. The learned potential PET-MAD, which knows no charge, relaxed 60 starts near this site and proposed 30 forms. Rough neutral single points, and then the relaxed states' orbitals, suggested which charges could be stable with the Fermi level between about -0.3 and 3.4 eV on HSE06's scale below. No charge past ±4 was tried, nor past ±2 in a cell that differs from the clean one only by an O atom or an added H. r²SCAN relaxed the likeliest forms, and some that were built by rule, with the charge +1, 0 or −1. In each charge that it held, it also relaxed any new form among the lowest two that another learned potential found from those forms and 32 or more distortions. That search had two rounds, whose starts and forms are counted together, repeats included. The second had more and other distortions, and handed up to twice as many forms to r²SCAN. HSE06 relaxed the lowest of them and further starts, with the charge +1, 0 or −1. Each charge's lowest state was then solved again, in every functional, with a free spin and a search for lower electronic states. A charge counts only if it stays at the defect. Its periodic images are removed by this study's own solution of Komsa and Pasquarello's model, with a Gaussian charge and a fitted dipole between layers of calculated permittivity, lined up at the far atoms. As a check, HSE06 relaxed each state again in a cell of twice the area, without that search. A layer's band edges are calculated apart, in the same functional on a k-mesh, and lined up by the potential at its inner atoms. They are the bulk material's, and lack a thin layer's confinement, though a monolayer's are those of the lone sheet. A crystal's have r²SCAN's shift from spin–orbit coupling, which nothing else has, and a glass's lie in the tails of its bands. No energy has vibrations or temperature.", "known_errors": "Against 10 measured levels of dangling bonds at Si and SiC under SiO₂, HSE06 was 0.58 eV off on average (28% of the gap). That failed our check, as it did no better between like cases than predicting no change. On Si its +1/0 levels were on average 0.31 eV too low (28%), and its 0/−1 levels 0.13 eV too high (12%). On SiC those of a C adatom over a second-layer C, which may not be the measured centre, were 2.01 eV too high (62%). On the hollow site, which was tried afterwards, its +1/0 level was 0.43 eV too low (13%), and its 0/−1 level 0.92 eV too high (28%). Against 46 measured levels of main-group defects in bulk crystals, placed in the middle of such stacks' channels, HSE06 gave a value for 43, and was 0.13 eV off on average (7% of the gap). That missed our marks, but beat predicting no change between like cases. Against 24 measured levels of transition metals placed likewise, HSE06 was 0.18 eV off on average (13% of the gap). That passed our check. Against 9 measured levels in insulators, which are less surely assigned, HSE06 gave a value for 7, and was 0.54 eV off on average (8% of the insulator's calculated gap), mostly too low. That missed our marks, but beat predicting no change between like cases. Against 36 measured valence offsets at insulators, HSE06 was 0.73 eV off on average (36% of their size), mostly too low. That missed our marks, but beat predicting no change between like cases. HSE06's isotropic hyperfine couplings were a median of 22% from 9 measured ones. That missed our marks, but beat predicting no change between like cases. This stack's HSE06 barrier for holes from 4H-SiC into amorphous SiO₂, at its (0001) face, is 0.30 eV (11%) under the median of 4 laboratories' measurements, which span 1.1 eV. This stack's HSE06 barrier for electrons from the valence edge of 4H-SiC into amorphous SiO₂, at its (0001) face, is 1.05 eV (18%) under one laboratory's measurement. A 4×4 k-mesh moved r²SCAN's formation energies of seven defects by up to 0.03 eV (about 1%) in a stack on Si that is 12 Å wide, and a Si vacancy's by 0.18 eV (about 5%) in one of 11 Å. The search for forms had one round unless the method says two, and it can miss a lower one, above all in a glass. After one round, a harder search put some charge over 0.1 eV lower in r²SCAN in 18 of 70 random defects, by 0.55 eV on average (19% of those formation energies) and up to 1.3. After two, a third round did so in 8 of 50 others, by 0.47 eV on average (23% of those formation energies) and up to 1.0. A state with fewer than two unpaired electrons had our DFT code's light search for lower electronic states, and its standard one lowered none of 180 such states. In 139 defects, VASP's r²SCAN levels on the same structures differed by 0.02 eV on average (0.8% of the first layer's HSE06 gap).", "notes": ["In charge −1 it lies 4.5 Å into the 4H-SiC from interface 2, the C face, (000-1), of 4H-SiC under SiO₂."], "conventions": "Edges, levels and orbitals count from each functional's own valence edge of 4H-SiC, where that layer comes nearest to the defect. A formation energy has the Fermi level there, and exchanges atoms with H₂ molecules. Atoms keep their numbers in the clean stack. The near atoms' places count from the defect's centre, with z across the layers. Each is at its periodic image nearest that, so a bond may cross the cell's edge. An IAO charge is an atom's charge in our DFT code's intrinsic atomic orbitals. A distortion includes any shift of whole layers against each other, which so small a cell can exaggerate.", "band_edges_eV": {"HSE06": {"4H-SiC": {"valence": 0.0, "conduction": 3.13}, "amorphous SiO₂": {"valence": -2.67, "conduction": 4.8}}, "HISS": {"4H-SiC": {"valence": 0.0, "conduction": 3.67}, "amorphous SiO₂": {"valence": -3.03, "conduction": 5.51}}, "TASK": {"4H-SiC": {"valence": 0.0, "conduction": 2.96}, "amorphous SiO₂": {"valence": -2.47, "conduction": 6.02}}, "r²SCAN": {"4H-SiC": {"valence": 0.0, "conduction": 2.6}, "amorphous SiO₂": {"valence": -2.24, "conduction": 4.12}}, "G₀W₀ from HSE06, in the bulk crystal, on HSE06's scale, with no like correction to the defect's levels": {"known_error": "G₀W₀'s edges aren't shown to be better than the hybrids'. It has no vertex terms or vibrations, its gap of Si is 1.41 eV, or 26% over the 1.12 measured at room temperature, and a start from r²SCAN made seven crystals' gaps 6 to 15% narrower.", "4H-SiC": {"valence": -0.68, "conduction": 3.01}}}, "lowest held charges as the Fermi level rises through the gap of 4H-SiC": {"HSE06": ["+1", "−1"], "HISS": ["+1", "−1"], "TASK": ["+1", "−1"], "r²SCAN": ["+1", "−1"]}, "charge_transition_levels": [{"charges": "+1/0", "eV": {"HSE06": 2.74, "HISS": 3.02, "TASK": 2.57, "r²SCAN": 2.28}, "against 4H-SiC": {"in the gap": ["HSE06", "HISS", "TASK", "r²SCAN"]}, "in_HSE06": {"both_charges_can_be_the_lowest": false, "note": "The two charges differ in their bonds, so the distortion and any relaxation energy include that rebonding, which may have a barrier.", "from the edges of 4H-SiC, eV": {"over_valence": 2.74, "under_conduction": 0.39}, "from the edges of amorphous SiO₂, eV": {"over_valence": 5.41, "under_conduction": 2.06}, "at the fixed atoms of charge 0": {"vertical_level_eV": 1.54, "relaxation_energy_eV": 1.2}, "eV in a cell of twice the area": 2.62}}, {"charges": "+1/−1", "eV": {"HSE06": 2.11, "HISS": 2.46, "TASK": 1.84, "r²SCAN": 1.73}, "against 4H-SiC": {"in the gap": ["HSE06", "HISS", "TASK", "r²SCAN"]}, "in_HSE06": {"both_charges_can_be_the_lowest": true, "note": "The two charges differ in their bonds, so the distortion and any relaxation energy include that rebonding, which may have a barrier.", "from the edges of 4H-SiC, eV": {"over_valence": 2.11, "under_conduction": 1.03}, "from the edges of amorphous SiO₂, eV": {"over_valence": 4.78, "under_conduction": 2.7}, "eV in a cell of twice the area": 2.09}}, {"charges": "0/−1", "eV": {"HSE06": 1.47, "HISS": 1.9, "TASK": 1.11, "r²SCAN": 1.18}, "against 4H-SiC": {"in the gap": ["HSE06", "HISS", "TASK", "r²SCAN"]}, "in_HSE06": {"both_charges_can_be_the_lowest": false, "note": "The two charges differ in their bonds, so the distortion and any relaxation energy include that rebonding, which may have a barrier.", "from the edges of 4H-SiC, eV": {"over_valence": 1.47, "under_conduction": 1.66}, "from the edges of amorphous SiO₂, eV": {"over_valence": 4.14, "under_conduction": 3.33}, "at the fixed atoms of charge −1": {"vertical_level_eV": 0.66, "relaxation_energy_eV": 0.81}, "eV in a cell of twice the area": 1.55}}], "U = E(q+1) + E(q−1) − 2E(q), in eV, by q": {"0": {"HSE06": -1.27, "HISS": -1.13, "TASK": -1.46, "r²SCAN": -1.1}}, "charge_states": [{"charge": "+1", "formation_energy_eV": {"HSE06": 0.08, "HISS": -0.17, "r²SCAN": 0.43}, "in_HSE06": {"net_spin_moment_mu_B": 0, "atoms": [{"atom": "H281", "bonds_angstrom": {"C39": 1.085}, "iao_charge": 0.13}, {"atom": "Si24", "bonds_angstrom": {"C1": 1.846, "C13": 1.873, "C6": 1.879, "O251": 1.971}, "bond_angles_degrees": [84.8, 100.7, 110.7, 112.4, 118.0, 122.8], "iao_charge": 1.21, "iao_charge_in_the_clean_stack": 1.07}, {"atom": "C39", "bonds_angstrom": {"H281": 1.085, "Si46": 1.868, "Si55": 1.868, "Si60": 1.869}, "bond_angles_degrees": [105.7, 106.0, 107.0, 112.2, 112.5, 112.9], "iao_charge": -0.96, "iao_charge_in_the_clean_stack": -1.05}], "new_bonds_angstrom": {"Si24–O251": 1.97, "C39–H281": 1.08}, "broken_bonds_angstrom": {"Si24–C39": 3.1}, "largest_move_of_a_host_atom_angstrom": {"within 5 Å": 0.99, "beyond": 0.29}, "included_correction_for_periodic_images_eV": 0.08, "near_atoms_angstrom": {"H281": [-0.01, 0.01, -0.03], "C39": [-0.03, 0.0, 1.06], "Si24": [0.04, -0.07, -2.04], "Si46": [1.68, 0.51, 1.61], "Si55": [-1.33, 1.24, 1.55], "Si60": [-0.45, -1.75, 1.58], "C6": [-1.76, -0.5, -1.74], "C1": [1.42, -1.26, -1.71], "C13": [0.4, 1.75, -1.83], "Si16": [2.95, -0.73, -0.73], "C32": [2.08, 2.19, 0.86], "C40": [-0.89, 2.93, 0.84], "Si17": [2.07, 2.19, -1.04], "C45": [0.85, -2.94, 0.93], "Si30": [0.9, -2.94, -0.94], "C44": [-2.16, -2.21, 0.89], "C37": [-3.02, 0.74, 0.86], "O251": [-0.35, -0.5, -3.92]}}, "change of HSE06's formation energy in a cell of twice the area, eV": 0.02, "higher_forms_without_the_electronic_search": {"r²SCAN": [{"eV_higher": 0.72, "net_spin_moment_mu_B": 0, "new_bonds_angstrom": {"C44–H281": 1.12, "Si60–H281": 1.74}}]}}, {"charge": "0", "formation_energy_eV": {"HSE06": 2.82, "HISS": 2.85, "r²SCAN": 2.71}, "in_HSE06": {"net_spin_moment_mu_B": 1, "atoms": [{"atom": "H281", "bonds_angstrom": {"C39": 1.087}, "iao_charge": 0.15}, {"atom": "Si24", "bonds_angstrom": {"C13": 1.864, "C1": 1.876, "C6": 1.903}, "bond_angles_degrees": [115.4, 118.4, 119.6], "iao_charge": 0.77, "iao_charge_in_the_clean_stack": 1.07}, {"atom": "C39", "bonds_angstrom": {"H281": 1.087, "Si55": 1.862, "Si46": 1.863, "Si60": 1.863}, "bond_angles_degrees": [105.3, 105.5, 105.8, 112.9, 113.1, 113.3], "iao_charge": -0.97, "iao_charge_in_the_clean_stack": -1.05}], "new_bonds_angstrom": {"C39–H281": 1.09}, "broken_bonds_angstrom": {"Si24–C39": 3.09}, "largest_move_of_a_host_atom_angstrom": {"within 5 Å": 0.95, "beyond": 0.32}, "hirshfeld_spins": {"Si24": 0.47}, "hyperfine_couplings_MHz": [{"atom": "Si24", "isotope": "Si-29", "isotropic": -443.1, "principal_values": [-591.5, -369.4, -368.3]}, {"atom": "O251", "isotope": "O-17", "isotropic": -38.3, "principal_values": [-53.4, -30.8, -30.6]}, {"atom": "C1", "isotope": "C-13", "isotropic": 35.3, "principal_values": [32.4, 33.0, 40.4]}, {"atom": "C13", "isotope": "C-13", "isotropic": 23.1, "principal_values": [20.4, 21.3, 27.6]}], "localised_orbitals": [{"eV": 1.88, "spin": "up", "filling": 1.0, "share_on_the_near_atoms": 0.67, "largest_shares": {"Si24": 0.4, "O251": 0.07}}], "included_correction_for_periodic_images_eV": 0.0, "near_atoms_angstrom": {"H281": [0.0, 0.0, 0.0], "C39": [-0.02, 0.01, 1.09], "Si24": [0.07, 0.02, -2.0], "Si60": [-0.45, -1.74, 1.58], "Si55": [-1.33, 1.25, 1.55], "Si46": [1.69, 0.52, 1.62], "C1": [1.41, -1.25, -1.65], "C13": [0.41, 1.83, -1.71], "C6": [-1.75, -0.51, -1.8], "Si16": [2.95, -0.73, -0.73], "C32": [2.1, 2.21, 0.9], "Si30": [0.9, -2.91, -0.93], "Si17": [2.08, 2.22, -0.99], "C44": [-2.14, -2.2, 0.88], "C45": [0.85, -2.93, 0.95], "C40": [-0.9, 2.95, 0.88], "C37": [-3.01, 0.73, 0.85]}}, "change of HSE06's formation energy in a cell of twice the area, eV": -0.11, "higher_forms_without_the_electronic_search": {"r²SCAN": [{"eV_higher": 0.25, "net_spin_moment_mu_B": 1}, {"eV_higher": 0.29, "net_spin_moment_mu_B": 1, "new_bonds_angstrom": {"Si30–H281": 1.83}}, {"eV_higher": 0.34, "net_spin_moment_mu_B": 1, "new_bonds_angstrom": {"Si55–H281": 1.84}}, {"eV_higher": 0.44, "net_spin_moment_mu_B": 1, "new_bonds_angstrom": {"C39–H281": 1.09, "Si46–H281": 1.79}, "broken_bonds_angstrom": {"C39–Si46": 2.86}}]}}, {"charge": "−1", "formation_energy_eV": {"HSE06": 4.29, "HISS": 4.74, "r²SCAN": 3.88}, "in_HSE06": {"net_spin_moment_mu_B": 0, "atoms": [{"atom": "H281", "bonds_angstrom": {"Si55": 1.754, "Si60": 1.772, "Si49": 1.777}, "bond_angles_degrees": [109.5, 109.5, 109.8], "iao_charge": -0.3}], "new_bonds_angstrom": {"Si49–H281": 1.78, "Si55–H281": 1.75, "Si60–H281": 1.77}, "largest_move_of_a_host_atom_angstrom": {"within 5 Å": 0.12, "beyond": 0.04}, "localised_orbitals": [{"eV": 0.88, "spin": "both", "filling": 1.0, "share_on_the_near_atoms": 0.69, "largest_shares": {"H281": 0.29, "C39": 0.06, "C44": 0.06, "C37": 0.05}}], "included_correction_for_periodic_images_eV": 0.08, "near_atoms_angstrom": {"C39": [0.03, 0.0, 0.81], "Si24": [0.02, -0.01, -1.08], "Si55": [-1.35, 1.11, 1.52], "Si60": [-0.53, -1.65, 1.55], "Si46": [1.66, 0.51, 1.55], "C13": [0.37, 1.74, -1.62], "C1": [1.38, -1.24, -1.6], "C6": [-1.73, -0.5, -1.67], "H281": [-1.74, -0.49, 2.12], "Si16": [2.96, -0.74, -0.71], "C32": [2.08, 2.22, 0.89], "Si17": [2.06, 2.21, -1.0], "C40": [-0.92, 2.92, 0.89], "Si30": [0.89, -2.92, -0.9], "C45": [0.82, -2.93, 0.96], "C44": [-2.18, -2.27, 0.85], "C37": [-3.07, 0.77, 0.81], "Si49": [-3.35, -0.96, 1.53]}}, "change of HSE06's formation energy in a cell of twice the area, eV": -0.03, "higher_forms_without_the_electronic_search": {"r²SCAN": [{"eV_higher": 1.63, "net_spin_moment_mu_B": 0, "new_bonds_angstrom": {"C39–H281": 1.09}, "broken_bonds_angstrom": {"Si24–C39": 3.29}}, {"eV_higher": 1.85, "net_spin_moment_mu_B": 0, "new_bonds_angstrom": {"C39–H281": 1.09}, "broken_bonds_angstrom": {"C39–Si55": 2.96}}, {"eV_higher": 1.96, "net_spin_moment_mu_B": 0, "new_bonds_angstrom": {"C39–H281": 1.08}, "broken_bonds_angstrom": {"C39–Si60": 2.94}}]}}], "agreement_of_the_functionals": {"formation_energies_of_one_sign": "2 of 3"}, "run_times": ["r²SCAN relaxation in our DFT code, 22 runs (280 to 281 atoms): 40 to 440 s each on 16 vCPUs (AMD EPYC, AMD EPYC 9755, Intel Xeon, Intel Xeon 6975P-C).", "search of the defect's forms with the learned potential PET-MAD, 2 runs (281 atoms): 1,052 to 1,573 s each on 16 vCPUs (AMD EPYC).", "r²SCAN single point with a search for lower states in our DFT code, 4 runs (280 to 281 atoms): 90 to 293 s each on 16 vCPUs (AMD EPYC, Intel Xeon).", "r²SCAN rough single points on the proposed forms in our DFT code, 4 runs (281 atoms): 74 to 113 s each on 16 vCPUs (AMD EPYC, Intel Xeon).", "relaxations with a learned potential, and not DFT, 6 runs (281 atoms): 8 to 18 s each on one shared H100.", "HSE06 relaxation in our DFT code, 4 runs (280 to 281 atoms): 232 to 806 s each on 16 vCPUs (AMD EPYC, Intel Xeon).", "HSE06 single point with a search for lower states in our DFT code (280 atoms): 31 s on one H200.", "HSE06 single point with a search for lower states in our DFT code, 5 runs (281 atoms): 449 to 1,029 s each on 32 vCPUs (AMD EPYC, Intel Xeon).", "HISS single point with a search for lower states in our DFT code, 3 runs (281 atoms): 870 to 1,071 s each on 32 vCPUs (AMD EPYC 9755).", "HISS single point with a search for lower states in our DFT code (280 atoms): 70 s on one H200.", "TASK single point with a search for lower states in our DFT code, 4 runs (280 to 281 atoms): 89 to 405 s each on 16 vCPUs (AMD EPYC, Intel Xeon).", "HSE06 relaxation in our DFT code (560 atoms): 70 s on one H200.", "HSE06 relaxation in our DFT code, 3 runs (561 atoms): 29 to 71 s each on one H100."]}